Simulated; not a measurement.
{"formula": "LiOsF6", "space_group": "R-3", "property": "band gap and magnetic moments under pressure", "method": {"name": "r²SCAN, from cells of slightly less and more volume with the shape and atoms relaxed, at 0 K", "program": "dft", "known_error": "In our tests of r²SCAN on nine mostly stiff crystals without moments, the gap's dE/d ln V was on average 1.0 eV from the measured one and its dE/dP 7 meV per GPa, though a soft crystal's error per GPa can be many times that, and those tests say nothing of a magnet's slopes."}, "notes": ["The slopes leave out spin–orbit coupling, which can change them.", "The remaining notes are on the crystal's structure and ground state.", "With spin–orbit coupling a gap in r²SCAN is usually too narrow, so it needn't be nearer the real one than the gap without.", "The magnetic orders were compared without spin–orbit coupling, which is strong on Os, and can change which is lowest.", "r²SCAN can choose the wrong magnetic order, or give one to a crystal that really has none."], "caution": "Some of these results are doubtful; see the notes after them.", "structure": {"cell": {"a": 5.052, "c": 13.583}, "sites": [["Li", "3a", 0, 0, 0], ["Os", "3b", 0, 0, 0.5], ["F", "18f", 0.0117, 0.3822, 0.2471]], "relaxed_in": "r²SCAN", "starting_structure": "a calculated one from the Materials Project"}, "values": {"gap_slope_with_pressure_meV_per_GPa": -15.9, "gap_slope_with_log_volume_eV": 0.26, "least_direct_gap_slope_with_log_volume_eV": 0.19, "log_moment_slope_with_log_volume": 0.01, "hydrostatic_bulk_modulus_GPa": 16.4}, "ground_state": {"method": "r²SCAN", "program": "dft", "energy_above_hull_meV_per_atom": 0, "band_gap_eV": 2.06, "band_gap_with_spin_orbit_eV": 1.74, "magnetic_order": "antiferromagnetic"}, "notes_on_the_results": {"notes": ["With 2% less and more volume (steps of 0.02 in ln V), and the shape and atoms relaxed, in the same magnetic order, the pressure changes by +0.37 and −0.29 GPa, which is a bulk modulus of 16.4 GPa. Each 1% of volume changes a by 0.48% and c by 0.03%.", "The r²SCAN gap changes by −5 meV when squeezed and by +5 meV when stretched, so dE/d ln V is 0.26 eV and dE/dP is −15.9 meV per GPa.", "The least direct gap changes by −4 meV when squeezed and by +4 meV when stretched, so its dE/d ln V is 0.19 eV and its dE/dP is −11.5 meV per GPa.", "The integral of the spin density's size, which is 0.39 μB per atom, changes by −0.02% when squeezed and by +0.02% when stretched, so d ln m/d ln V is 0.01.", "A slope of under 1 eV in the volume is within the method's error, so even its sign is unsure.", "The remaining notes are on the crystal's structure and ground state.", "Without a U, the gap in r²SCAN of a compound with moments on an open d shell can be several times too narrow."]}, "run_times": {"this_property": ["r²SCAN relaxation in a fixed cell, 11 runs (16 atoms, 200 k-points, spin-polarised): from 22 s (2 steps) to 45 s (3 steps) on 16 vCPUs (AMD EPYC), summing to 5.8 min.", "r²SCAN single point with band energies, 3 runs (16 atoms, 200 k-points, spin-polarised): from 16 s (bands at 74 k-points) to 21 s (bands at 96 k-points) on 16 vCPUs (AMD EPYC), summing to 56 s.", "Together these used 1.8 vCPU-hours."]}}